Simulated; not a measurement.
{"formula": "Pd2Ge", "space_group": "P-62m", "property": "relaxed structure and ground state", "method": {"name": "BEEF-vdW", "program": "VASP 6.6.1", "in_general": "The crystal is relaxed with density functional theory in VASP, a plane-wave PAW code, using BEEF-vdW, a nonlocal van der Waals functional that was trained on molecules, solids and surfaces, with spin. DFT starts from a learned potential's guess (PET-MAD or PET-OMat) where that lies near the starting structure, and from the starting structure too where the guess goes far. A few collinear magnetic orders are tried wherever a moment survives, and the relaxation keeps the starting symmetry unless such an order lowers it. All this is at 0 K, for perfectly ordered crystals, without zero-point energy, spin–orbit coupling or a Hubbard U. VASP gives the energies, forces and stresses, and our own optimiser moves the atoms and the cell, with the stress corrected for the finite cutoff."}, "values": {"volume_Å3_per_atom": 15.74, "density_g_per_cm3": 10.04, "formation_energy_eV_per_atom": -0.495, "band_gap_eV": 0.0, "magnetic_order": "none"}, "structure": {"cell": {"a": 6.859, "c": 3.477}, "sites": [["Pd", "3f", 0.3912, 0, 0], ["Pd", "3g", 0.7304, 0, 0.5], ["Ge", "1a", 0, 0, 0], ["Ge", "2d", "1/3", "2/3", 0.5]], "relaxed_in": "BEEF-vdW", "starting_structure": "a calculated one from the Materials Project", "before_relaxation": {"space_group": "P-62m", "cell": {"a": 6.693, "c": 3.498}, "sites": [["Pd", "3f", 0.3936, 0, 0], ["Pd", "3g", 0.7334, 0, 0.5], ["Ge", "1a", 0, 0, 0], ["Ge", "2d", "1/3", "2/3", 0.5]]}}, "notes_on_the_results": {"notes": ["Relaxed Pd₂Ge: space group P-62m, 9 atoms in the primitive cell, 15.74 Å³ per atom, 10.04 g/cm³", "Neighbours: Pd1 has 5 Ge (1 at 2.68 and 4 at 2.74 Å) and 6 Pd (2 at 2.90 and 4 at 2.95 Å). Pd2 has 4 Ge (2 at 2.53 and 2 at 2.54 Å) and 6 Pd (2 at 2.90 and 4 at 2.95 Å). Ge1 has 9 Pd (6 at 2.54 and 3 at 2.68 Å) [tricapped trigonal prism]. Ge2 has 9 Pd (3 at 2.53 and 6 at 2.74 Å). The shortest Ge–Ge distance is 3.48 Å.", "Formation energy: −0.495 eV per atom, from fcc Pd (space group Fm-3m, ferromagnetic in BEEF-vdW, unlike the real metal) and Ge (space group Fd-3m).", "Magnetism: no moments. No lower state came from starting with parallel spins.", "Band gap (BEEF-vdW): none, so it is a metal. Its electrons could fill whole bands, but these overlap the next by at least 1.87 eV. The density of states at the Fermi level, averaged over about 0.1 eV, is 0.23 per eV per atom."]}, "run_times": {"this_calculation": ["VASP, BEEF-vdW single point, 4 runs (9 atoms): from 46 s (225 k-points, light settings) to 2.2 min (225 k-points, spin-polarised, light settings) on 16 vCPUs, summing to 5.4 min.", "The learned potential PET-OMat, finite-difference Hessian to precondition DFT's relaxation, 2 runs (9 atoms): 10 to 14 s each on 4 vCPUs (AMD EPYC).", "VASP, BEEF-vdW relaxation, 2 runs (9 atoms, 4 steps): 3.3 min (225 k-points) and 5.8 min (396 k-points) on 16 vCPUs (Intel Xeon).", "VASP, BEEF-vdW single point with band energies (9 atoms, 396 k-points, bands at 98 k-points): 3.5 min on 16 vCPUs (AMD EPYC).", "Together these used 4.8 vCPU-hours."]}}